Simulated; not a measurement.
{"formula": "TmAl3(BO3)4", "space_group": "R32", "property": "piezoelectric response", "method": {"name": "r²SCAN, from the Berry phases and stresses of strained cells, the Born charges and the vibrations at Γ, at 0 K", "program": "our DFT code", "known_error": "In our tests of r²SCAN on three crystals like wurtzite, d₃₃ was 2 to 20% from the measured one, and a soft crystal's coefficients, or those whose electrons' and atoms' parts largely cancel, can be much further off; none of those tests used our PAW files with 4f in the core."}, "notes": ["The coefficients are the independent ones of one domain, in Voigt's notation, with x along a and y in the plane of a and b. e is for a held strain, and d for a free crystal. Both change sign in the inverted crystal.", "The remaining notes are on the crystal's structure and ground state.", "Tm is calculated as trivalent, with its 4f electrons held in the core, so their moment and levels are left out. Its PAW file is pslibrary's, regenerated with an added f projector that was set by agreement with VASP.", "Tm's empty 4f level may really lie below the conduction band, and narrow the gap.", "The gap in r²SCAN is usually too narrow, unless a real 4f level lies inside it."], "values": {"largest_longitudinal_e_C_per_m2": 0.9, "largest_longitudinal_d_pC_per_N": 5.0, "largest_shear_d_pC_per_N": 11.4, "size_of_hydrostatic_d_pC_per_N": 0.0, "largest_longitudinal_g_mV_m_per_N": 51.8, "largest_thickness_coupling_k2_percent": 2.1, "largest_shear_thickness_coupling_k2_percent": 9.5, "largest_clamped_film_e31f_C_per_m2": 1.45, "largest_harvesting_figure_GPa": 24.2, "e_C_per_m2": {"e11": -0.9, "e14": 0.32}, "d_pC_per_N": {"d11": -5.0, "d14": 7.7}, "elastic_constants_GPa": {"C11": 430, "C12": 212, "C13": 98.3, "C33": 285, "C44": 76.2, "C14": 26.1}}, "structure": {"cell": {"a": 9.261, "c": 7.19}, "sites": [["Tm", "3a", 0, 0, 0], ["Al", "9d", 0.4445, 0, 0], ["B", "3b", 0, 0, 0.5], ["B", "9e", 0.5562, 0, 0.5], ["O", "9e", 0.1488, 0, 0.5], ["O", "9e", 0.408, 0, 0.5], ["O", "18f", 0.0327, 0.8173, 0.186]], "relaxed_in": "r²SCAN", "starting_structure": "a measured one from the Crystallography Open Database"}, "ground_state": {"method": "r²SCAN", "program": "our DFT code", "energy_above_hull_meV_per_atom": 0, "magnetic_order_without_4f_moments": "none"}, "notes_on_the_results": {"notes": ["The longitudinal e is largest in size along a, at −0.90 C/m². Of that, +0.25 comes from the electrons with the atoms held, and −1.15 from the atoms' shifts, to which the vibration at 104 cm⁻¹ (56% Tm, 28% O and 10% Al, by kinetic energy) gives −0.90.", "A plate's most nearly longitudinal thickness vibration has a coupling k² of up to 2.1%, with the plate's normal along a. Along it, the static permittivity with the cell held is 9.7, and the stiffness against stretching is 430 GPa. A shear thickness vibration's k² is up to 9.5%, with the normal along (x, y, z) = (0.00, −0.95, 0.32). Its motion is along (x, y, z) = (1.00, 0.00, 0.00), with an e of 0.90 C/m² in size and a stiffness at zero field of 89.8 GPa. The static permittivity along that normal is 9.7.", "In a film that its substrate holds in the plane, the transverse coefficient e₃₁,f, which is the charge on its faces for a stretch in the plane, is up to 1.45 C/m² in size, with the film's normal along a. With that normal, e₃₁,f is +1.45 C/m² for a stretch along (x, y, z) = (0.00, 0.96, 0.29), against +0.09 for one across that. Of the +1.45, −0.37 comes from the electrons with the atoms held, and +1.82 from the atoms' shifts, to which the vibration at 104 cm⁻¹ (56% Tm, 28% O and 10% Al, by kinetic energy) gives +1.46. The harvesting figure e₃₁,f²/ε is up to 24.2 GPa, with the normal along a, where the film's relative permittivity is 9.9.", "In size, the largest longitudinal d is 5.0 pC/N, along a. The largest voltage coefficient g of a plate with electrodes on its faces, which is d over the free crystal's permittivity, both along its normal, is 51.8 mV m/N, along a. The largest shear coefficient of any cut is 11.4 pC/N in size, with the field along (x, y, z) = (0.00, −0.95, 0.32), and the shear in a plane that contains the field. The crystal isn't polar, so an equal pressure on all sides gives no polarisation."]}, "run_times": {"this_property": ["Our DFT code, r²SCAN DFPT Γ-point phonons, permittivity and Born charges with their ground state (20 atoms, 4×4×4 k-mesh): 4.9 min on 16 vCPUs (Intel Xeon).", "Our DFT code, r²SCAN single point with Berry-phase polarisation, 5 runs (20 atoms, 5×5×5 k-mesh): 27 to 43 s each on 4 vCPUs (Intel Xeon), summing to 2.9 min.", "Together these used 90 vCPU-minutes."]}}